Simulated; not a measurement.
{"title": "Diffusion of C through CoSi, as an interstitial", "series": ["C in silicides, between the sites", "Light impurities in CoSi, between the sites"], "method": "Plane-wave PAW DFT in VASP 6.6.1, in a neutral periodic cell of the ideal crystal, of fixed size, with no spin–orbit coupling. The supercells have no spin, though PBEsol tested the guest's main structures for a moment. The learned potentials PET-OMat-S 1.0 and PET-MAD-S 1.6 proposed structures and shaped the optimiser's steps, and give none of the values. r²SCAN relaxed them with quicker settings: a coarse 2×2×2 k-mesh, a smearing of 0.2 eV, a cutoff of 400 eV, and softer PAW datasets, some with fewer semicore shells. Those also gave the guest's force constants, by central differences with the host held still. Its final energies are single points at 500 eV, with the recommended or harder datasets, on a 5×5×5 mesh in the coarse mesh's density (Harris's energy), extrapolated from a smearing of 0.1 eV to none. For those each structure was given any symmetry that it had within 0.1 Å, and stretched to those datasets' lattice, which was relaxed at 800 eV. r²SCAN+rVV10, PBEsol and RPBE gave single points at those structures on the coarse mesh, stretched to each one's own lattice (for r²SCAN+rVV10 only to first order, by the pressure), and take r²SCAN's correction for the mesh and its force constants. Each relaxed its own gases and elements.", "search": "Between them the potentials found 15 forms and tried 77 paths. r²SCAN's runs on those that could matter numbered 14 for single points, 2 for relaxations and 3 for searches for saddles. Each new saddle that converged was followed down to its ends. Twenty random cases were searched again, harder and from another seed but with the same potentials. They gave no path that was over 0.02 eV (1%) lower. The guest may push out a host atom that stays near, but the crystal has no other defect. In a real film, grain boundaries are often much faster than the lattice.", "definitions": "A migration barrier is the highest saddle of the lowest path found on which the guest can travel without end in those directions, over its lowest form. Directions are on the conventional cell's three axes. The diffusivity is a lone interstitial's, from harmonic transition-state theory for each hop found, summed over the crystal's network of them. It counts only the guest's own vibrations, and leaves out the host's, tunnelling, recrossing, expansion, melting and changes of phase. The theory fails where a barrier is under a few kT, and an error of 0.1 eV is 0.75 decades at 400 °C. The activation energy and D₀ are those of the tangent to ln D against 1/kT. The permeability is the interstitials' steady flux times a film's thickness, with 1 bar of each named gas on one side and no guest on the other. It assumes a dilute solution, surfaces in equilibrium with the gases, and that no compound of the guest forms, so under a reactive gas it's only a coefficient, to be scaled down to the guest's real activity. A relaxation volume is the defect's swelling of the crystal at a fixed shape: the rise in the cell's pressure times its volume, over the bulk modulus for an even scaling of the perfect crystal. A free crystal's can differ much where the crystal is anisotropic or its atoms shift under pressure, and a small one even in sign. The strain energy is roughly what the even swelling would release, and hasn't been taken off.", "known_errors": "The main method was set against measurements of B, C, N or O in compounds: 1 of its activation energies was off by 8% (0.17 eV too high). That had too few cases for a verdict. Any other quantity here is unchecked. In tests, a still finer mesh moved barriers by up to 0.04 eV (3%) in eight cases, harder datasets at 600 eV by up to 0.01 eV (1%) in six, and a self-consistent density by as much in five. The fine mesh's own correction can be 0.2 eV (about 10%), so the path that the coarse one chose may not be quite the lowest. The cell's size wasn't tested. Relaxation volumes come from the coarse mesh, and were up to 12% off for five interstitials, and probably about 20% for copper's vacancy, though one doubtful test gave 50%. A hop that seemed to lie well under the highest had only one single point, which can miss its top.", "host": {"name": "CoSi", "structure": "FeSi type", "space_group": "P2_13 (198)", "r²SCAN lattice constants, Å": [4.384, 4.384, 4.384], "r²SCAN bulk modulus, under a uniform stretch with no relaxation, GPa": 252, "supercell": "128 sites, about 12 Å or more from their images", "formation energy, eV per atom": {"r²SCAN": -0.51, "r²SCAN+rVV10": -0.53, "PBEsol": -0.74, "RPBE": -0.56}, "r²SCAN mean Bader charges, e": {"Co": -0.54, "Si": 0.54}}, "values": {"migration barrier in all three dimensions, eV": {"static": {"r²SCAN": 0.63, "r²SCAN+rVV10": 0.63, "PBEsol": 0.62, "RPBE": 0.52}, "with zero-point energies": {"r²SCAN": 0.6, "r²SCAN+rVV10": 0.59, "PBEsol": 0.6, "RPBE": 0.48}}, "agreement": "r²SCAN, r²SCAN+rVV10, PBEsol and RPBE put the lowest static barrier from 0.52 to 0.63 eV, a spread of 17% of r²SCAN's value.", "diffusivity": {"log₁₀ D, with D in m²/s": {"100 °C": {"r²SCAN": -14.9, "r²SCAN+rVV10": -14.9, "PBEsol": -14.4, "RPBE": -13.4}, "400 °C": {"r²SCAN": -11.2, "r²SCAN+rVV10": -11.2, "PBEsol": -10.8, "RPBE": -10.5}, "800 °C": {"r²SCAN": -9.5, "r²SCAN+rVV10": -9.5, "PBEsol": -9.2, "RPBE": -9.1}}, "activation energy at 400 °C, eV": {"r²SCAN": 0.61, "r²SCAN+rVV10": 0.61, "PBEsol": 0.58, "RPBE": 0.49}, "log₁₀ D₀ at 400 °C, with D₀ in m²/s": {"r²SCAN": -6.6, "r²SCAN+rVV10": -6.6, "PBEsol": -6.4, "RPBE": -6.8}}, "log₁₀ of the permeability, in atoms m⁻¹ s⁻¹": {"under CH₄ and H₂": {"100 °C": {"r²SCAN": -53.3, "r²SCAN+rVV10": -52.2, "PBEsol": -49.5, "RPBE": -47.8}, "400 °C": {"r²SCAN": -17.2, "r²SCAN+rVV10": -16.6, "PBEsol": -15.1, "RPBE": -14.2}, "800 °C": {"r²SCAN": -0.2, "r²SCAN+rVV10": 0.1, "PBEsol": 1.0, "RPBE": 1.6}}}}, "the lowest form, in r²SCAN": {"form": "The guest lies 1.26 Å from the nearest site, which is one of Si.", "guest's nearest atoms' distances, Å": {"Si": [1.73, 1.77], "Co": [1.81, 1.95, 2.01]}, "guest's Bader charge, e": -1.93, "guest's Bader volume, Å³": 9.9, "quanta of the guest's vibrations, meV": [66, 81, 122], "relaxation volume, Å³": 10.8, "strain energy of the fixed cell, eV": 0.07, "atoms around the guest (x y z from it, Å)": "Si 1.04 -0.87 1.08; Si -0.18 0.93 -1.50; Co -1.68 -0.67 -0.05; Co -0.14 1.71 0.93; Co 0.71 -1.41 -1.25; Si 2.11 1.60 0.05; Si -2.35 1.62 0.04; Co -0.18 -2.79 0.92; Si -1.52 -1.43 2.22; Si -1.55 -1.43 -2.20; Co 3.02 -0.57 0.01; Co 2.04 0.74 -2.21; Si -0.10 0.78 3.06; Co 2.09 0.75 2.24; Co -2.35 0.73 2.17; Co -2.37 0.75 -2.19; Co 0.77 2.96 -1.30"}, "the highest saddle for travel in all three dimensions, in r²SCAN": {"on a hop in which": "the guest moves 1.76 Å", "form": "The guest lies 1.35 Å from the nearest site, which is one of Si.", "guest's nearest atoms' distances, Å": {"Co": [1.75, 1.77], "Si": [1.77, 2.07]}, "guest's Bader charge, e": -1.54, "guest's Bader volume, Å³": 9.3, "quanta of the guest's vibrations across the path, meV": [96, 104], "relaxation volume, Å³": 11.2, "strain energy of the fixed cell, eV": 0.07, "atoms around the guest (x y z from it, Å)": "Co 1.31 0.88 -0.75; Si -1.36 1.07 0.36; Co -0.21 -1.73 0.35; Si -0.23 -0.60 -1.97; Co 1.86 -0.51 1.42; Si 1.96 -1.49 -0.63; Si -0.33 -0.63 2.44; Si 1.10 1.68 1.60; Co -1.09 1.64 -1.92; Si -2.48 -1.43 -0.57; Co -2.47 -0.59 1.59; Co -0.20 3.01 0.27; Co -1.15 1.67 2.50; Si 3.36 0.79 0.22; Co 1.97 -0.57 -2.80; Co -3.34 0.74 -0.63; Si 1.12 -2.87 1.63; Si 1.16 1.63 -2.86"}, "path": {"about": "These hops can be repeated without end, with any steps between forms that differ by under 0.35 Å, which are taken to have no barrier and aren't listed. Energies here are r²SCAN's with the quicker settings, which can be 0.1 eV or more off, over form A, which is the lowest. A form with no energy wasn't fully relaxed in DFT, and its shape may be a learned potential's.", "forms": {"A": {"energy, eV": 0.0, "form": "The guest lies 1.26 Å from the nearest site, which is one of Si.", "guest's nearest atoms' distances, Å": {"Si": [1.73, 1.77], "Co": [1.81, 1.95, 2.01]}}, "B": {"energy, eV": null, "form": "The guest lies 1.66 Å from the nearest site, which is one of Si.", "guest's nearest atoms' distances, Å": {"Si": [1.87, 1.87, 1.88], "Co": [1.97, 1.98, 1.98, 2.32]}}, "C": {"energy, eV": 0.06, "form": "The guest lies 1.77 Å from the nearest site, which is one of Si.", "guest's nearest atoms' distances, Å": {"Co": [1.86, 1.86, 1.86], "Si": [1.91, 1.91, 1.91]}}}, "hops": [{"from": "A", "to": "B", "in which": "the guest moves 1.34 Å", "top, eV": 0.45}, {"from": "C", "to": "A", "in which": "the guest moves 1.76 Å", "top, eV": 0.63}]}, "run_times": ["a perfect crystal, relaxed in r²SCAN in VASP, 5 runs (2 to 8 atoms): 68 to 259 s each on 32 vCPUs (AMD EPYC, Intel Xeon).", "a perfect crystal, relaxed in PBEsol in VASP, 4 runs (2 to 8 atoms): 35 to 140 s each on 32 vCPUs (AMD EPYC, Intel Xeon).", "a perfect crystal, relaxed in RPBE in VASP, 4 runs (2 to 8 atoms): 33 to 172 s each on 32 vCPUs (AMD EPYC, Intel Xeon).", "a perfect crystal, relaxed in r²SCAN+rVV10 in VASP, 4 runs (2 to 8 atoms): 68 to 322 s each on 32 vCPUs (AMD EPYC, Intel Xeon).", "a reference gas, relaxed in r²SCAN in VASP, with its vibrations, 2 runs (2 to 5 atoms): 197 to 443 s each on 16 vCPUs (AMD EPYC).", "a reference gas, relaxed in PBEsol in VASP, with its vibrations, 2 runs (2 to 5 atoms): 195 to 223 s each on 16 vCPUs (AMD EPYC).", "a reference gas, relaxed in RPBE in VASP, with its vibrations, 2 runs (2 to 5 atoms): 90 to 269 s each on 16 vCPUs (AMD EPYC, Intel Xeon).", "a reference gas, relaxed in r²SCAN+rVV10 in VASP, with its vibrations, 2 runs (2 to 5 atoms): 550 to 2,214 s each on 16 vCPUs (AMD EPYC).", "single points in r²SCAN and r²SCAN+rVV10 in VASP, with Bader charges by critic2, and r²SCAN's levels on the fine mesh, 5 runs (128 to 129 atoms): 3,190 to 7,457 s each on 32 vCPUs (AMD EPYC, Intel Xeon).", "a PBEsol single point in VASP, on the coarse mesh, 5 runs (128 to 129 atoms): 672 to 1,486 s each on 16 vCPUs (AMD EPYC, Intel Xeon).", "a RPBE single point in VASP, on the coarse mesh, 5 runs (128 to 129 atoms): 830 to 1,958 s each on 16 vCPUs (AMD EPYC, Intel Xeon).", "a search for forms and paths with the learned potential PET-OMat-S 1.0, which only proposes structures (129 atoms): 584 s on 8 vCPUs (AMD EPYC).", "a search for forms and paths with the learned potential PET-MAD-S 1.6, which only proposes structures (129 atoms): 1,280 s on 8 vCPUs (AMD EPYC).", "the choice of the next runs, with any further paths from the learned potential PET-OMat-S 1.0, 4 runs: 1 to 2 s each on 4 vCPUs (AMD EPYC, Intel Xeon).", "a r²SCAN single point in VASP, to screen a proposed structure, 14 runs (129 atoms): 835 to 1,833 s each on 16 vCPUs (AMD EPYC, Intel Xeon).", "a r²SCAN relaxation in VASP, with the guest's force constants, 2 runs (129 atoms): 2,092 to 2,758 s each on 32 vCPUs (AMD EPYC, Intel Xeon).", "a r²SCAN search for a saddle in VASP, with the guest's force constants and a descent to its ends, 2 runs (129 atoms): 4,980 to 5,700 s each on 32 vCPUs (Intel Xeon).", "a r²SCAN search for a saddle in VASP, from an elastic band, with the guest's force constants and a descent to its ends (129 atoms): 9,054 s on 32 vCPUs (AMD EPYC).", "PBEsol single points in VASP, with and without spin, 2 runs (129 atoms): 2,484 to 2,996 s each on 16 vCPUs (AMD EPYC)."]}